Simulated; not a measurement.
{"molecule": "SiF2Br2", "what": "The cross section and rate for the ionisation of dibromodifluorosilane by electrons, with its polarisability, in the gas", "formula": "Br2F2Si", "about": "Each species is calculated as one molecule in vacuum, in its lowest form found. Molecules are chosen to fill series, and some have never been made.", "series": ["The ions of MF2Br2, in the gas", "The ions of SiBr2X2, in the gas", "The ions of SiF2X2, in the gas", "The ions of SiFₙBr2, in the gas", "The ions of SiF₄₋ₙBrₙ, in the gas", "The ions of SiF2Brₙ, in the gas"], "method": {"structure": "The lowest form found of the neutral, a singlet, from starts that the learned potential OrbMol-v2 proposed. It was relaxed in ωB97X-D3(BJ), in PySCF.", "cross_section": "The binary-encounter-Bethe (BEB) model of Kim and Rudd (Phys. Rev. A 50, 3954), a formula with no fitted constant, on the binding and kinetic energies of Hartree–Fock orbitals from PySCF 2.15.1. Those are in def2-TZVP. The level with the largest share (94%) of the orbital that ωB97X-D3(BJ)'s ion lacks is moved to ωB97M-V's vertical ionisation energy, as is any that lies above that, and the others keep Hartree–Fock's energies, which are often too deep. The rates depend strongly on those levels, so they're rougher than the peak. It's the total over all the ions that a collision gives, but leaves out excitation followed by autoionisation. Orbitals of like energies are listed together. Atoms beyond Ne have that basis uncontracted, and SBKJC core potentials, after Huo and Kim (Chem. Phys. Lett. 319, 576). Ionisation from those cores is left out.", "on_G₀W₀'s_levels": "The same sum, on ωB97X-D3(BJ)'s orbitals in that basis, with their binding energies from PySCF's G₀W₀ (density-fitted, by analytic continuation), and with no level moved. Each estimates a band of the photoelectron spectrum, without spin–orbit coupling, though beyond about 20 eV a real band often breaks up into satellites. Levels that DFT puts deeper than 40 eV only keep DFT's energies, and are marked so. A level's make-up is Löwdin's, in the free atoms' orbitals.", "dipole_and_polarisability": "ωB97M-V without its VV10 term, in PySCF, with all electrons in x2c-TZVPPall and diffuse functions. The polarisability is the electronic part alone, from the dipole in small static fields."}, "checks_against_measurements": ["On 13 measured peak cross sections of main-group molecules (etchants, CO2 and halides of Si, Ga, Ge and Sn), BEB on Hartree–Fock's levels is off by a mean of 1.54 Å² (20.6%), and it misses the limits that were set beforehand (20% in values, 50% in their differences, and 85% of those with the right sign). Its mean signed error is -9.8%, and its largest is 3.71 Å². Its differences between related molecules are 38% off, and 10 of the 11 that are clearly not zero have the right sign. On those 13, BEB on G₀W₀'s levels is off by 22.7%, and misses the limits too. On 7 more (alcohols, oxides of nitrogen and C2H2), which are too few to judge, the two are off by 12.5% and 20.6%, or 16.1% and 19.5% with a rough value for SiMe4.", "The rates, and the cross sections away from the peak, aren't checked.", "On 240 measured photoelectron bands up to 20 eV, of 50 small closed-shell molecules with no metal (matched in order), G₀W₀ is off by a mean of 0.24 eV (1.6%) and at most 1.0 eV, which passes the limit of 3% that was set beforehand. On 58 measured first bands of closed shells, many with heavy atoms, G₀W₀ is off by a mean of 0.15 eV (1.3%) and at most 0.5 eV, which passes the limit of 3% that was set beforehand. Radicals' aren't checked.", "On 16 measured polarisabilities (of hydrides, halides, three metallocenes and OsO4), ωB97M-V is off by a mean of 0.31 Å³ (3.6%), which passes the limit of 6% that was set beforehand, as do its trends. Its mean signed error is -2.2%, and its largest is 0.93 Å³. Its differences between related molecules are 11% off, and 23 of the 23 that are clearly not zero have the right sign."], "vertical_ionisation_energy_eV": {"ωB97M-V": 11.35, "PBE0-D3(BJ)": 11.08, "r²SCAN-D4": 10.94, "B2GP-PLYP-D3(BJ)": 11.29, "CCSD(T)": 11.46}, "Hartree–Fock_orbitals_[binding_eV,kinetic_eV,electrons]": [[11.9, 19.5, 2, "moved to the ionisation energy"], [12.3, 19.5, 2], [12.8, 18.8, 4], [14.1, 25.3, 2], [16.2, 29.5, 2], [18.4, 86.1, 2], [18.9, 82.7, 2], [19.7, 73.8, 4], [20.5, 79.2, 2], [22.2, 67.0, 2], [29.0, 13.6, 2], [29.6, 13.2, 2], [44.4, 102.3, 4], [716.4, 1013.4, 4]], "BEB_cross_section_Å²": {"12 eV": 0.0807, "15 eV": 1.2, "20 eV": 3.49, "30 eV": 7.03, "50 eV": 10.1, "70 eV": 10.8, "100 eV": 10.7, "200 eV": 8.62, "500 eV": 5.17, "1000 eV": 3.16}, "its_peak": {"eV": 78, "Å²": 10.9}, "BEB_rate_coefficient_for_Maxwellian_electrons_m³_per_s": {"kT = 2 eV": {"value": 1.5e-16, "with_the_methods'_highest_and_lowest_ionisation_energies": [1.5e-16, 1.7e-16]}, "kT = 3 eV": {"value": 1.6e-15, "with_the_methods'_highest_and_lowest_ionisation_energies": [1.6e-15, 1.7e-15]}, "kT = 5 eV": {"value": 1.2e-14, "with_the_methods'_highest_and_lowest_ionisation_energies": [1.2e-14, 1.3e-14]}, "kT = 10 eV": {"value": 6.9e-14, "with_the_methods'_highest_and_lowest_ionisation_energies": [6.9e-14, 7.1e-14]}}, "on_G₀W₀'s_levels": {"G₀W₀_levels_[binding_eV,kinetic_eV,electrons,make-up]": [[11.5, 20.1, 2, "98% Br 4p"], [11.8, 20.8, 2, "97% Br 4p"], [12.2, 22.0, 2, "89% Br 4p"], [12.4, 18.8, 2, "94% Br 4p"], [13.5, 32.1, 2, "73% Br 4p"], [15.2, 43.6, 2, "48% Br 4p, 36% F 2p"], [16.2, 86.0, 2, "96% F 2p"], [16.6, 82.5, 2, "97% F 2p"], [17.5, 65.9, 4, "76% F 2p"], [18.3, 80.0, 2, "90% F 2p"], [20.0, 61.9, 2, "65% F 2p"], [24.9, 13.8, 2, "85% Br 4s"], [25.5, 13.5, 2, "80% Br 4s"], [38.3, 102.4, 4, "86% F 2s"], [674.6, 1012.8, 4, "100% F 1s", "DFT's"]], "BEB_cross_section_Å²": {"12 eV": 0.0845, "15 eV": 1.42, "20 eV": 4.03, "30 eV": 7.96, "50 eV": 11.2, "70 eV": 12.0, "100 eV": 11.8, "200 eV": 9.51, "500 eV": 5.68, "1000 eV": 3.47}, "its_peak": {"eV": 76, "Å²": 12.1}, "BEB_rate_coefficient_for_Maxwellian_electrons_m³_per_s": {"kT = 2 eV": 1.8e-16, "kT = 3 eV": 1.9e-15, "kT = 5 eV": 1.4e-14, "kT = 10 eV": 7.8e-14}, "agreement": "Its first level, at 11.49 eV, is within 1% of ωB97M-V's vertical ionisation energy without its spin–orbit shift. Its peak is 11% above that on Hartree–Fock's levels, and its rate at kT = 3 eV is 17% above theirs."}, "in_ωB97M-V": {"dipole_moment_D": 0.87, "mean_polarisability_Å³": 9.51}, "atoms_in_ωB97X-D3(BJ)_Å": "Si 0.000 0.000 0.000; F 1.164 -0.841 -0.653; F 0.502 1.490 0.125; Br -0.426 -0.778 1.977; Br -1.739 -0.062 -1.291", "run_times": ["ωB97X-D3(BJ) relaxations of a neutral species, with its vibrations, and its single points in four functionals and with spin–orbit coupling, and its ions at that structure, its Hartree–Fock orbitals and its dipole in small fields, in PySCF (5 atoms): 499 s on 4 vCPUs (AMD EPYC).", "ωB97X-D3(BJ) single points of a neutral and its cation, with the neutral's Hartree–Fock orbitals and G0W0 levels, in PySCF (5 atoms): 46 s on 4 vCPUs (AMD EPYC)."]}